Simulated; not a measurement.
{"formula": "Rb3NaBe2F8", "space_group": "P-3m1", "property": "Bader charges", "method": {"name": "r²SCAN, with Bader's analysis of the density", "program": "our DFT code", "known_error": "In our tests on over 100 crystals, our DFT code's and VASP's mean charges of an element differed by 0.01 e in the median, and by about 0.3 e at most, in perchlorates, where our DFT code's match a calculation with all the electrons."}, "notes": ["A Bader charge is not an oxidation state: in a salt it's usually smaller, and in an alloy it also counts how the atoms share the space.", "Our own script averages the atoms' charges, and gives any maximum of the density on a bond between two like atoms of a non-metal or metalloid to those atoms.", "The remaining notes are on the crystal's structure and ground state.", "The gap of a halide in r²SCAN is typically 25 to 35% too narrow, by our tests."], "values": {"mean_charges_e": {"Rb": 0.91, "Na": 0.91, "Be": 1.78, "F": -0.9}, "mean_basin_volumes_Å3": {"Rb": 24.5, "Na": 7.8, "Be": 1.3, "F": 15.9}}, "structure": {"cell": {"a": 5.722, "c": 7.452}, "sites": [["Rb", "1a", 0, 0, 0], ["Rb", "2d", "1/3", "2/3", 0.3232], ["Na", "1b", 0, 0, 0.5], ["Be", "2d", "1/3", "2/3", 0.7585], ["F", "2d", "1/3", "2/3", 0.9617], ["F", "6i", 0.1857, 0.8143, 0.6816]], "relaxed_in": "r²SCAN", "starting_structure": "a measured one from the Crystallography Open Database"}, "ground_state": {"method": "r²SCAN", "program": "our DFT code", "energy_above_hull_meV_per_atom": 0, "magnetic_order": "none"}, "run_times": {"this_property": ["Our DFT code, r²SCAN single point with Bader charges (14 atoms, 240 k-points): 10 s on 4 vCPUs (AMD EPYC)."]}}